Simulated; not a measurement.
{"formula": "Ca2Ni4InSn3", "space_group": "P-4m2", "property": "electric field gradients and quadrupole couplings", "method": {"name": "r²SCAN", "program": "our DFT code", "known_error": "In our tests on 74 crystals, 83 quadrupole couplings of various elements lay typically 10% from the measured ones, and within 25% four times in five, though small ones can be far off."}, "notes": ["The gradients are for atoms at rest. Vzz is the tensor's principal value of largest size. A coupling is the size of eQVzz/h, for the isotope's tabulated quadrupole moment Q (Stone, IAEA, INDC(NDS)-0833, 2021). A site's number counts its element's sites in the structure's order.", "Spin–orbit coupling is left out, which can move the gradients at and beside In and Sn. In our tests it moved some heavy elements' by next to nothing, and Bi's in Bi₂Se₃ by over half."], "caution": "Some of these results are doubtful; see the notes after them.", "structure": {"cell": {"a": 4.409, "c": 10.14}, "sites": [["Ca", "2g", 0, 0.5, 0.239], ["Ni", "1a", 0, 0, 0], ["Ni", "1b", 0.5, 0.5, 0], ["Ni", "2g", 0, 0.5, 0.6318], ["In", "1c", 0.5, 0.5, 0.5], ["Sn", "1d", 0, 0, 0.5], ["Sn", "2g", 0, 0.5, 0.8777]], "relaxed_in": "r²SCAN", "starting_structure": "a calculated one from the Alexandria database"}, "values": {"sites": {"Ca": {"Vzz_1e21_V_per_m2": 0.48, "asymmetry": 0.34, "isotope": "43Ca", "quadrupole_coupling_size_MHz": 0.472, "highest_NQR_line_MHz": 0.1}, "Ni1": {"Vzz_1e21_V_per_m2": null}, "Ni2": {"Vzz_1e21_V_per_m2": null}, "Ni3": {"Vzz_1e21_V_per_m2": 1.09, "asymmetry": 0.31, "isotope": "61Ni", "quadrupole_coupling_size_MHz": 4.29, "highest_NQR_line_MHz": 2.18}, "In": {"Vzz_1e21_V_per_m2": -2.51, "asymmetry": 0.0, "Vzz_axis": "along c", "isotope": "115In", "quadrupole_coupling_size_MHz": 46.8, "highest_NQR_line_MHz": 7.79}, "Sn1": {"Vzz_1e21_V_per_m2": -6.97, "asymmetry": 0.0}, "Sn2": {"Vzz_1e21_V_per_m2": null}}}, "ground_state": {"method": "r²SCAN", "program": "our DFT code", "energy_above_hull_meV_per_atom": 32, "magnetic_order": "none"}, "notes_on_the_results": {"notes": ["In 10²¹ V/m², Vzz comes out as +0.29 (asymmetry 0.00) at Ni1, +0.56 (asymmetry 0.00) at Ni2 and +0.48 (asymmetry 0.06) at Sn2. That isn't given as a value, since it changes much with the k-points.", "By Löwdin's projections, In's p orbital along the axis of Vzz holds 0.89 electrons, and the two across it 0.74 each on average. These counts move charge from anions to cations, so they compare only between sites with like neighbours, and to about 0.03 electron. In our tests an imbalance of under 0.2 electron followed the gradient poorly.", "The gradient at Ni3 is less sure than the known error says. In our repeats of gradients over 0.3 × 10²¹ V/m² that passed our other checks, our DFT code's and VASP's sizes differed by over a quarter at 17 of 48 sites of Ni and 12 of 44 of Ir, against 4% of all others.", "At Ca, Ni3 and Sn1, a coarser mesh of k-points may change the gradient by up to a quarter, or by 0.04 × 10²¹ V/m² where it is small."]}, "run_times": {"this_property": ["Our DFT code, r²SCAN single point with electric field gradients, 2 runs (10 atoms): 24 s (968 k-points) and 34 s (2,028 k-points) on 16 vCPUs (AMD EPYC).", "Our DFT code, r²SCAN single point (10 atoms, 432 k-points): 78 s on 4 vCPUs (AMD EPYC).", "Together these used 21 vCPU-minutes."]}}